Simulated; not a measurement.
{"formula": "Ca4PtCu3", "space_group": "Pmm2", "property": "orbital make-up of the electronic states", "method": {"name": "r²SCAN, with Löwdin's projections of the states", "program": "our DFT code", "known_error": "In our tests on 61 crystals, our DFT code and VASP agreed within 0.05 eV on a centre and 1 point on a share nine times in ten, but another choice of orbitals often changes a share by 10 to 60% of itself, and typically moves a centre by 0.1 eV, or by 0.3 for an early metal's d and 0.7 for a metal's p."}, "notes": ["Our DFT code projects the states on free atoms' orbitals, made orthogonal by Löwdin's method, and our own script averages over energy, so counts and shares are approximate.", "A shell's centre is the mean energy of the middle 80% of its filled states, over all its element's atoms, and its marks are the means around their 10% and 90% points. Its count includes its share of the bonds, so a formally empty shell has one too.", "Energies are from the Fermi level, and states are counted down to −12 eV. A shell may have gaps between its marks, so its centre is a mean and needn't be a level. Weight in a distant band can pull a mark far out, and the centre too.", "Densities of states are of both spins, and are converged to about 5%, except beside narrow peaks and in dips. Those at the Fermi level are averaged over about 0.1 eV, so beside a steep edge they take in its tail.", "The empty d shell of Ca is projected on for the shares, and not for the counts.", "The d shell of Ca is wide enough to take in part of the neighbours' states, so its weight at the Fermi level can be too high.", "These states are calculated without spin–orbit coupling, which would split Pt 5d."], "caution": "Some of these results are doubtful; see the notes after them.", "values": {"filled_shells": {"Pt 5d": {"electrons_per_atom": 9.5, "centre_eV": -3.1, "lower_mark_eV": -4.0, "upper_mark_eV": -1.9}, "Cu 3d": {"electrons_per_atom": 9.9, "centre_eV": -2.99, "lower_mark_eV": -3.7, "upper_mark_eV": -2.2}}, "states_at_the_fermi_level_per_eV_per_atom": 0.39, "mean_states_per_eV_per_atom_in_ranges_from_the_fermi_level": {"−1.5 to 0 eV": 0.37, "−0.3 to 0 eV": 0.36, "0 to 0.3 eV": 0.44, "0 to 1.5 eV": 0.68}, "shares_at_the_fermi_level_percent": {"Ca 3d": 41, "Cu 3d": 5, "Pt 5d": 3, "the rest": 50}, "states_at_the_fermi_level_per_eV_per_atom_of_its_element": {"Ca 3d": 0.32, "Pt 5d": 0.11, "Cu 3d": 0.05}}, "structure": {"cell": {"a": 4.134, "b": 4.241, "c": 10.674}, "sites": [["Ca", "1a", 0, 0, 0], ["Ca", "1b", 0, 0.5, 0.2907], ["Ca", "1c", 0.5, 0, 0.5139], ["Ca", "1d", 0.5, 0.5, 0.7899], ["Pt", "1a", 0, 0, 0.7165], ["Cu", "1b", 0, 0.5, 0.5847], ["Cu", "1c", 0.5, 0, 0.2037], ["Cu", "1d", 0.5, 0.5, 0.0922]], "relaxed_in": "r²SCAN", "starting_structure": "a calculated one from the Alexandria database"}, "ground_state": {"method": "r²SCAN", "program": "our DFT code", "energy_above_hull_meV_per_atom": 23, "magnetic_order": "none"}, "notes_on_the_results": {"notes": ["Within 1.5 eV of the Fermi level the density of states, per eV and atom and averaged over about 0.1 eV, is highest (0.86) at +1.40 eV. Within 1.5 eV of the Fermi level it is lowest (0.21) at −0.95 eV.", "The rest of the states lies in shells that aren't named, such as most elements' outer s, or in no orbital, as between the atoms. At the Fermi level it is so large that the named shells are a poor description. Most metals' empty p shells aren't projected on, so their neighbours' counts and shares take in part of that weight."]}, "run_times": {"this_property": ["Our DFT code, r²SCAN single point with density of states, 2 runs (8 atoms, 324 k-points, 1,536-point k-mesh for the density of states): 45 to 55 s each on 16 vCPUs (AMD EPYC).", "Of these, the runs added for the analysis of the shells (methods run: r²SCAN) used 15 vCPU-minutes.", "Of these, the runs added for the analysis of the Fermi level (methods run: r²SCAN) used 12 vCPU-minutes.", "A calculation may also rest on runs that weren't added for it."]}}